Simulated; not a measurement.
{"formula": "K3Co2Cl2F5", "space_group": "Imm2", "property": "electric field gradients and quadrupole couplings", "method": {"name": "r²SCAN+U (U = 2.3 eV on Co)", "program": "dft", "known_error": "In our tests on 74 crystals, none a known magnet or with a U, 83 quadrupole couplings lay typically 10% from the measured ones, but small ones can be far off, and in four salts with nearly degenerate d orbitals Fe's Mössbauer splittings were mostly 1.6 to 3 times too large."}, "notes": ["The gradients are for atoms at rest. Vzz is the tensor's principal value of largest size. A coupling is the size of eQVzz/h, for the isotope's tabulated quadrupole moment Q (Stone, IAEA, INDC(NDS)-0833, 2021). A site's number counts its element's sites in the structure's order.", "The gradients are those of the magnetic state, whose order, uneven filling of the orbitals or slight distortion can give a site a gradient or an asymmetry that the structure's symmetry forbids. Where it makes a site's atoms differ, the largest is given. An NQR line leaves out the hyperfine field of that order, which would split it.", "The remaining notes are on the crystal's structure and ground state.", "In our tests on five chlorides and bromides, the gap in r²SCAN with a U was up to 1.5 eV too narrow. We have tested no fluoride, whose gap may be several eV too narrow.", "r²SCAN+U can choose the wrong magnetic order, or give one to a crystal that really has none.", "With a U, an order of the d orbitals can distort a crystal far more than it really does."], "caution": "The crystal's structure or ground state is in some doubt; see the notes after the results.", "values": {"sites": {"K1": {"Vzz_1e21_V_per_m2": 0.121, "asymmetry": 0.09, "isotope": "39K", "quadrupole_coupling_size_MHz": 0.177, "highest_NQR_line_MHz": 0.088}, "K2": {"Vzz_1e21_V_per_m2": 1.43, "asymmetry": 0.03, "isotope": "39K", "quadrupole_coupling_size_MHz": 2.08, "highest_NQR_line_MHz": 1.04}, "Co": {"Vzz_1e21_V_per_m2": 9.16, "asymmetry": 0.25, "isotope": "59Co", "quadrupole_coupling_size_MHz": 93.0, "highest_NQR_line_MHz": 19.8}, "Cl": {"Vzz_1e21_V_per_m2": 7.49, "asymmetry": 0.1, "Vzz_axis": "along b (towards a neighbouring Co)", "isotope": "35Cl", "quadrupole_coupling_size_MHz": 14.8, "highest_NQR_line_MHz": 7.41}, "F1": {"Vzz_1e21_V_per_m2": 9.76, "asymmetry": 0.0}, "F2": {"Vzz_1e21_V_per_m2": 9.08, "asymmetry": 0.19}, "F3": {"Vzz_1e21_V_per_m2": 9.09, "asymmetry": 0.18}}}, "structure": {"cell": {"a": 4.181, "b": 23.121, "c": 4.182}, "sites": [["K", "2a", 0, 0, 0], ["K", "4d", 0, 0.1672, 0.0059], ["Co", "4d", 0, 0.4131, 0.0049], ["Cl", "4d", 0, 0.3087, 0.0042], ["F", "2b", 0, 0.5, 0.0097], ["F", "4d", 0, 0.0841, 0.5042], ["F", "4d", 0, 0.4159, 0.505]], "relaxed_in": "r²SCAN+U (U = 2.3 eV on Co)", "starting_structure": "a calculated one from the Alexandria database"}, "ground_state": {"method": "r²SCAN+U", "program": "dft", "energy_above_hull_meV_per_atom": 8, "magnetic_order": "antiferromagnetic"}, "notes_on_the_results": {"notes": ["Among the atoms of Cl, Vzz lies along 2 different directions.", "By Löwdin's projections, Cl's p orbital along the axis of Vzz holds 1.84 electrons, and the two across it 1.94 each on average. These counts move charge from anions to cations, so they compare only between sites with like neighbours, and to about 0.03 electron. In our tests an imbalance of under 0.2 electron followed the gradient poorly.", "The remaining notes are on the crystal's structure and ground state.", "The crystal's structure is within 0.1 Å of space group I4/mmm.", "The crystal's relaxation began in space group I4/mmm with 12 atoms in the primitive cell, and didn't keep that symmetry.", "The electrons with a U may settle in several states, and this is the lowest that a search found in this cell."]}, "run_times": {"this_property": ["r²SCAN+U single point with electric field gradients (24 atoms, 112 k-points, spin-polarised): 4.5 min on 16 vCPUs (Intel Xeon).", "r²SCAN+U single point (24 atoms, 112 k-points, spin-polarised): 3.8 min on 16 vCPUs (Intel Xeon).", "Together these used 2.2 vCPU-hours."]}}